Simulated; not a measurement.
{"formula": "Mg2CoNpO6", "space_group": "R3", "property": "magnetic ordering temperature, exchange couplings and magnons", "method": {"name": "r²SCAN+U (U = 2.3 eV on Co and 1 eV on Np) fit to collinear orders' energies, with a classical Monte Carlo", "program": "The DFT code and UppASD 6.0.2", "known_error": "On oxides and fluorides with a U it was mostly too low, and came within a quarter of the measured ordering temperature for 7 of 9 in our first test but only 1 of 11 in a second, where it gave 0.1 to 2 times the measured one, and it was far too high for a ferromagnetic iodide."}, "notes": ["The couplings are from the energies of collinear orders, with the relaxed crystal held. 17 runs were made, in cells of up to 20 atoms. The k-meshes have 48 to 98 points.", "The Curie–Weiss temperature is much rougher than an ordering temperature, and can have the wrong sign where couplings compete.", "With a U the couplings and magnons may still be too strong. Classical spins order too low, which can hide that in the temperature.", "The remaining notes are on the crystal's structure and ground state.", "The ground state's moments on neptunium are the spins alone, without the orbital moments that spin–orbit coupling brings. The real moments on neptunium, and their order, may be quite different, or they may vanish.", "In our tests on oxides, the gap in r²SCAN with a U missed measured ones by 0.5 eV on average, and was about as often too wide as too narrow.", "With spin–orbit coupling a gap in r²SCAN+U is usually too narrow, so it needn't be nearer the real one than the gap without.", "r²SCAN+U can choose the wrong magnetic order, or give one to a crystal that really has none."], "structure": {"cell": {"a": 5.278, "c": 14.202}, "sites": [["Mg", "3a", 0, 0, 0], ["Mg", "3a", 0, 0, 0.4938], ["Co", "3a", 0, 0, 0.2062], ["Np", "3a", 0, 0, 0.7001], ["O", "9b", 0.0313, 0.3583, 0.7704], ["O", "9b", 0.0336, 0.668, 0.2723]], "relaxed_in": "r²SCAN+U (U = 2.3 eV on Co and 1 eV on Np)", "starting_structure": "a calculated one from the Alexandria database"}, "values": {"curie_temperature_K": null}, "ground_state": {"method": "r²SCAN+U", "program": "dft", "energy_above_hull_meV_per_atom": 60, "magnetic_order": "ferromagnetic"}, "notes_on_the_results": {"notes": ["Because of the f moments of Np, none of the figures below is given as a value.", "They are fitted to E = −Σ J e·e over pairs of unit vectors, so a positive J favours parallel spins. There are 10 couplings, out to 7.7 Å, which take in those of longer bonds. Of the couplings, 1 is too small to tell from none, and taken as none. The fit has no separate term for 2 bonds within that reach, the shortest at 7.02 Å, so their couplings are either missing or taken in by others. The fit misses the energies by 0.01 meV per spin, where those energies span 27 meV per spin. The spins are Co 3.0 and Np 1.0 μB, by the orders' net moments. Spin–orbit coupling is left out, and the functional describes the f moments of Np badly, so what follows may be far from the truth.", "The chief couplings in meV, each with the first atom's number of such neighbours: Co–Np +5.61 (3 at 3.81 Å), +3.20 (3 at 3.91 Å), +0.01 (3 at 6.51 Å), +0.05 (3 at 6.57 Å); Co–Co −0.05 (6 at 5.28 Å), −0.08 (6 at 5.63 Å), +0.38 (6 at 7.72 Å); Np–Np +0.13 (6 at 5.28 Å), +0.11 (6 at 5.63 Å).", "All of one atom's couplings add up to: Co +28.1, Np +28.1 meV.", "In the model this order is stable against every small turn, so no spiral, canting or other order lies lower.", "In a classical Monte Carlo (UppASD) it orders at 80 K, against 109 K in mean field. The Curie–Weiss temperature is +67 K for these classical spins.", "Magnons, by UppASD's linear spin-wave theory without anisotropy: their band is 71 meV wide, and the stiffness D of ħω = Dq² is 78 meV Å². That is an exchange stiffness A of 1.1 pJ/m.", "With the same couplings, quantum spins that all had one S would have mean-field and Curie–Weiss temperatures (S + 1)/S times as large as these classical ones. But the model's moments differ in size, and if the real spins do too, no such factor holds."]}, "run_times": {"this_property": ["r²SCAN+U single point, 7 runs (spin-polarised): from 36 s (10 atoms, 98 k-points) to 1.8 min (20 atoms, 49 k-points) on 4 vCPUs (Intel Xeon), summing to 8.7 min.", "r²SCAN+U single point, 10 runs (20 atoms, 48 k-points, spin-polarised): 42 to 78 s each on 16 vCPUs (Intel Xeon), summing to 9.5 min.", "UppASD, classical Heisenberg Monte Carlo temperature scan with the model's ground state and spin waves (2 spins and 27 couplings per cell, supercells of some thousands of spins): 29 s on 16 vCPUs (AMD EPYC).", "Together these used 3.2 vCPU-hours."]}}